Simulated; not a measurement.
{"formula": "YPd2AgGa2", "space_group": "P-3m1", "property": "orbital make-up of the electronic states", "method": {"name": "r²SCAN, with Löwdin's projections of the states", "program": "our DFT code", "known_error": "In our tests on 61 crystals, our DFT code and VASP agreed within 0.05 eV on a centre and 1 point on a share nine times in ten, but another choice of orbitals often changes a share by 10 to 60% of itself, and typically moves a centre by 0.1 eV, or by 0.3 for an early metal's d and 0.7 for a metal's p."}, "notes": ["Our DFT code projects the states on free atoms' orbitals, made orthogonal by Löwdin's method, and our own script averages over energy, so counts and shares are approximate.", "A shell's centre is the mean energy of the middle 80% of its filled states, over all its element's atoms, and its marks are the means around their 10% and 90% points. Its count includes its share of the bonds, so a formally empty shell has one too.", "Energies are from the Fermi level, and states are counted down to −12 eV, or −17 for Y 4d, Ga 4s and Ga 4p. A shell may have gaps between its marks, so its centre is a mean and needn't be a level. Weight in a distant band can pull a mark far out, and the centre too.", "Densities of states are of both spins, and are converged to about 5%, except beside narrow peaks and in dips. Those at the Fermi level are averaged over about 0.1 eV, so beside a steep edge they take in its tail.", "The rest of the states lies in shells that aren't named, such as most elements' outer s, or in no orbital, as between the atoms. Most metals' empty p shells aren't projected on, so their neighbours' counts and shares take in part of that weight.", "The d shell of Y is wide enough to take in part of the neighbours' states, so its weight in the filled states and at the Fermi level can be too high."], "structure": {"cell": {"a": 4.396, "c": 6.41}, "sites": [["Y", "1a", 0, 0, 0], ["Pd", "2d", "1/3", "2/3", 0.2895], ["Ag", "1b", 0, 0, 0.5], ["Ga", "2d", "1/3", "2/3", 0.7086]], "relaxed_in": "r²SCAN", "starting_structure": "a calculated one from the Alexandria database"}, "values": {"filled_shells": {"Y 4d": {"electrons_per_atom": 1.9, "centre_eV": -2.51, "lower_mark_eV": -6.5, "upper_mark_eV": -0.3}, "Pd 4d": {"electrons_per_atom": 9.3, "centre_eV": -3.43, "lower_mark_eV": -5.1, "upper_mark_eV": -2.3}, "Ag 4d": {"electrons_per_atom": 9.7, "centre_eV": -5.26, "lower_mark_eV": -6.2, "upper_mark_eV": -3.4}, "Ga 4s": {"electrons_per_atom": 1.2, "centre_eV": -6.76, "lower_mark_eV": -8.6, "upper_mark_eV": -1.8}, "Ga 4p": {"electrons_per_atom": 2.3, "centre_eV": -3.05, "lower_mark_eV": -6.1, "upper_mark_eV": -0.5}}, "states_at_the_fermi_level_per_eV_per_atom": 0.42, "mean_states_per_eV_per_atom_in_ranges_from_the_fermi_level": {"−1.5 to 0 eV": 0.42, "−0.3 to 0 eV": 0.44, "0 to 0.3 eV": 0.41, "0 to 1.5 eV": 0.45}, "shares_at_the_fermi_level_percent": {"Ga 4p": 39, "Y 4d": 25, "Pd 4d": 19, "Ga 4s": 5, "Ag 4d": 3, "the rest": 9}, "states_at_the_fermi_level_per_eV_per_atom_of_its_element": {"Y 4d": 0.64, "Pd 4d": 0.23, "Ag 4d": 0.076, "Ga 4s": 0.068, "Ga 4p": 0.49}}, "ground_state": {"method": "r²SCAN", "program": "our DFT code", "energy_above_hull_meV_per_atom": 52, "magnetic_order": "none"}, "notes_on_the_results": {"notes": ["Within 1.5 eV of the Fermi level the density of states, per eV and atom and averaged over about 0.1 eV, is highest (0.58) at +1.00 eV. Within 1.5 eV of the Fermi level it is lowest (0.31) at the upper end of that range."]}, "run_times": {"this_property": ["Our DFT code, r²SCAN single point with density of states (6 atoms, 486 k-points, 2,890-point k-mesh for the density of states): 40 s on 4 vCPUs (AMD EPYC)."]}}